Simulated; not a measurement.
{"series": "SiCl* → Cl* + Si* on δ-Ni₂Si(100)", "what_changes": "the layer that covers the face", "about": "These values are gathered from the members' own records, and the series may have further members that aren't given here. A pair of members is compared in the methods that have both. The methods disagree on it if two put it in opposite orders, each by more than any stated margin, and it's otherwise too close to tell if one is within that margin. Signs are counted likewise. A percentage is null where the mean size is within the margin. Agreement between methods doesn't show that they're right.", "quantities": [{"quantity": "the top above the reactants, in eV", "methods_and_checks": ["Plane-wave PAW DFT. rev-vdW-DF2 made the structures and vibrations, from starts that learned potentials proposed, and r²SCAN+rVV10, optB88-vdW and RPBE are single points on those structures. optB88-vdW is close kin to rev-vdW-DF2, so their agreement shows little. RPBE has no dispersion, so it binds large fragments too weakly, to the slab and to each other. A star marks what is adsorbed. Energies are electronic, with no zero-point energy unless they say so. PET-MAD ran with D3 dispersion. A covered cell keeps its whole layer, and no barrier to getting through that is counted. Against 15 barriers of small molecules on Ru, Rh, Ir and NiAl, derived from measurements (three are those of functionals that match molecular beams, one of them RPBE), the mean absolute error was 0.41 eV (46% of the mean size) in rev-vdW-DF2, 0.50 (55%) in r²SCAN+rVV10, 0.35 (39%) in optB88-vdW and 0.16 (18%) in RPBE. On average rev-vdW-DF2 put the 7 from the gas 0.56 eV (77%) too low, the 5 splittings on the surface 0.29 eV (31%) too low and the 3 recombinations 0.28 eV (22%) too high. In rev-vdW-DF2, 29 differences between them of over 0.2 eV (0.87 on average) were 58% off, and 86% had the right sign. So rev-vdW-DF2 missed our pass mark (0.2 eV and 25%, with differences under 50% off and 85% right in sign). RPBE met it. Trends between faces are barely tested. No measured case had a halogen, a precursor or a large ligand, or was on Mo or a silicide. That check is of clean faces. Among spectators only two values were checked, water's binding among O on Ru and CO's barrier to burning among O on Rh (with 0.44 of a layer, against the measured 0.5), and the mean absolute error was 0.18 eV (20% of the mean size) in rev-vdW-DF2, 0.33 (37%) in r²SCAN+rVV10, 0.18 (21%) in optB88-vdW and 0.27 (30%) in RPBE. These are too few for a pass."], "members": [{"member": "none", "note": "The saddle's mode hardly changes the reacting Si–Cl distance, so it's mainly another motion, such as a turn, a slide or an approach to the slab.", "rev-vdW-DF2": 0.32, "r²SCAN+rVV10": 0.32, "optB88-vdW": 0.35, "RPBE": 0.52}, {"member": "SiCl*, 4 in the cell, or 3.8 a nm²", "note": "Its own record lists doubts.", "rev-vdW-DF2": 0.64, "r²SCAN+rVV10": 0.77, "optB88-vdW": 0.64, "RPBE": 0.73}, {"member": "Si*, 16 in the cell, or 15.3 a nm²", "note": "Its own record lists doubts.", "rev-vdW-DF2": 0.83, "r²SCAN+rVV10": 1.05, "optB88-vdW": 0.93, "RPBE": 0.93}], "agreement": {"margin": 0.05, "all methods but RPBE": {"on_each_member's_sign": {"agree": 3, "disagree": 0}, "on_each_pair's_order": {"agree": 3, "disagree": 0}}, "all methods": {"on_each_member's_sign": {"agree": 3, "disagree": 0}, "on_each_pair's_order": {"agree": 3, "disagree": 0}}, "r²SCAN+rVV10 against rev-vdW-DF2": {"on_each_member's_sign": {"agree": 3, "disagree": 0}, "on_each_pair's_order": {"agree": 3, "disagree": 0}, "mean_difference": 0.117, "mean_absolute_difference_as_percent_of_the_mean_size": 19.6, "mean_absolute_difference_in_changes_between_members_as_percent_of_their_mean_size": 43.1}, "optB88-vdW against rev-vdW-DF2": {"on_each_member's_sign": {"agree": 3, "disagree": 0}, "on_each_pair's_order": {"agree": 3, "disagree": 0}, "mean_difference": 0.0433, "mean_absolute_difference_as_percent_of_the_mean_size": 7.3, "mean_absolute_difference_in_changes_between_members_as_percent_of_their_mean_size": 19.6}, "RPBE against rev-vdW-DF2": {"on_each_member's_sign": {"agree": 3, "disagree": 0}, "on_each_pair's_order": {"agree": 3, "disagree": 0}, "mean_difference": 0.13, "mean_absolute_difference_as_percent_of_the_mean_size": 21.8, "mean_absolute_difference_in_changes_between_members_as_percent_of_their_mean_size": 21.6}}}]}